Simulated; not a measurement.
{"material": "amorphous Co₇₀B₂₄Fe₆", "nominal_atomic_percent": {"B": 24.0, "Co": 70.0, "Fe": 6.0}, "how_its_cells_were_made": "The learned potential PET-OMat-S 1.0 cooled 4 melts of about 100 atoms (starting temperature 2400 to 2800 K) at 67 to 76 K/ps, with its pressure corrected to DFT's, to 45% of their starting temperature, and then to 300 K in a few ps. VASP, in r²SCAN at one k-point, with collinear spin from a ferromagnetic start, then relaxed each glass's atoms and volume at 0 K. So fast a quench leaves more disorder than a real glass has, and the composition may really crystallise or unmix.", "cell": "Number 4 of 4. One cell's values scatter about the glass's.", "atoms_in_the_cell": {"B": 24, "Co": 70, "Fe": 6}, "structure": {"method": "A learned potential's quench, relaxed in r²SCAN by VASP.", "cubic_cell_side_angstrom": 9.86, "positions_angstrom": {"B": [[1.58, 4.26, 1.66], [9.05, 8.71, 0.21], [0.5, 7.04, 7.14], [3.72, 4.82, 8.15], [6.4, 2.26, 0.46], [7.9, 0.03, 2.97], [3.7, 5.71, 9.83], [5.94, 3.22, 5.7], [5.84, 2.29, 4.06], [8.41, 9.66, 4.72], [7.8, 0.77, 7.61], [6.67, 5.96, 8.34], [1.69, 0.8, 0.62], [0.42, 3.83, 6.37], [0.49, 7.07, 4.01], [5.49, 8.23, 7.14], [1.33, 4.14, 4.75], [5.77, 4.94, 5.38], [3.71, 7.31, 4.18], [0.13, 3.28, 9.16], [6.12, 7.17, 2.08], [3.11, 2.58, 6.04], [2.77, 1.5, 4.57], [4.63, 8.95, 8.62]], "Co": [[7.72, 5.97, 2.38], [0.44, 7.12, 9.21], [4.07, 6.08, 5.94], [9.03, 2.63, 7.5], [9.16, 3.6, 4.66], [6.84, 4.05, 3.9], [2.81, 0.34, 8.87], [9.63, 8.83, 3.23], [1.19, 8.8, 0.88], [8.19, 5.92, 4.68], [7.41, 0.32, 9.56], [9.37, 7.99, 5.57], [9.71, 4.84, 0.61], [6.55, 2.4, 8.14], [3.99, 6.87, 1.77], [3.48, 9.62, 1.33], [9.22, 3.33, 2.38], [9.47, 0.53, 6.46], [3.52, 8.46, 6.97], [4.97, 3.76, 9.69], [5.61, 0.37, 7.37], [4.15, 1.3, 3.12], [5.38, 6.11, 3.71], [1.29, 8.82, 7.53], [5.23, 8.24, 5.21], [8.42, 2.41, 0.16], [3.03, 7.85, 9.54], [2.44, 4.32, 6.51], [1.97, 3.06, 3.21], [5.39, 8.41, 0.52], [3.61, 4.56, 1.82], [6.45, 6.61, 6.28], [5.86, 5.92, 0.47], [7.76, 4.38, 8.85], [7.61, 8.47, 1.56], [7.27, 7.95, 3.92], [0.38, 5.25, 3.11], [1.17, 2.25, 5.53], [9.25, 0.58, 1.46], [4.72, 6.67, 8.29], [8.46, 6.45, 7.39], [8.16, 6.56, 9.85], [4.99, 1.01, 9.6], [4.94, 8.63, 2.94], [8.87, 8.76, 8.06], [6.04, 0.5, 1.77], [5.55, 4.51, 7.37], [9.67, 7.08, 1.76], [3.39, 9.39, 4.57], [4.74, 1.59, 5.57], [1.87, 6.23, 1.06], [7.17, 4.06, 1.3], [1.55, 2.38, 7.95], [5.29, 3.03, 2.14], [1.72, 0.69, 2.7], [2.32, 6.34, 7.8], [2.59, 5.59, 3.88], [2.02, 7.44, 5.48], [6.29, 0.3, 4.21], [3.26, 2.22, 0.86], [2.73, 0.74, 6.61], [0.17, 0.76, 9.0], [3.91, 2.62, 7.93], [7.43, 2.03, 2.73], [2.27, 4.2, 9.49], [2.14, 8.0, 2.98], [7.3, 8.99, 6.27], [0.45, 5.71, 5.62], [6.76, 7.99, 8.57], [0.91, 2.51, 0.92]], "Fe": [[0.3, 4.96, 8.02], [9.54, 1.4, 3.8], [7.49, 1.8, 5.62], [7.73, 4.3, 6.4], [4.14, 3.79, 4.4], [1.19, 9.62, 4.97]]}}, "density": {"method": "The volume that VASP's r²SCAN gave after the learned potential's quench.", "known_error": "Against 31 measured amorphous metals it was 3% high on average, and its root-mean-square error in a change was 9%.", "g_per_cm3": 8.18}}